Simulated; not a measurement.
{"formula": "MnS", "space_group": "P6_3mc", "property": "surface energy and band edges", "of": {"face": "(1 0 -1 0)", "termination": "MnS, with MnS at 1.14 Å beneath it as cut"}, "method": {"name": "r²SCAN on a slab, with HSE06 for the band edges that are marked so", "program": "dft", "known_error": "Magnets with a gap are untested, and on ten faces of other crystals ionisation energies were on average 0.8 eV too low in r²SCAN and 0.4 eV off in HSE06, and up to 1.7 and 1.1 too low."}, "notes": ["The slab was started in the crystal's magnetic order, and no other was tried at the face.", "The band edges are the crystal's own, and leave out the face's states in the gap.", "The moments are sizes, for each element's outermost atoms, however deep those lie. Each is within a sphere whose radius is about 0.4 of its atom's shortest bond, so a change in that bond at the face changes the value by that alone.", "The cut breaks 8.0 Mn–S (2.41 Å) bonds per nm², for the two new faces together.", "The slab's atoms weren't shaken in DFT, so any distortion that orders the orbitals at the face may have been missed. In our tests with a U on six faces whose ions have a choice of orbitals, shaking lowered two surface energies, by 12 and 23%.", "The slab is bare and stoichiometric. A learned potential (PET-OMat) chose its cut and starting positions, from which r²SCAN relaxed it, with its middle held. A reconstruction may have been missed.", "The remaining notes are on the crystal's structure and ground state.", "r²SCAN can choose the wrong magnetic order, or give one to a crystal that really has none."], "caution": "The crystal's structure or ground state is in some doubt; see the notes after the results.", "structure": {"cell": {"a": 3.92, "c": 6.426}, "sites": [["Mn", "2b", "1/3", "2/3", 0], ["S", "2b", "1/3", "2/3", 0.3744]], "relaxed_in": "r²SCAN", "starting_structure": "a calculated one from the Materials Project", "slab": {"atoms": 48, "thickness_A": 20.4, "surface_cell": {"a": 6.43, "b": 7.82, "gamma": 90.0}}}, "values": {"surface_energy_J_per_m2": 0.59, "ionisation_energy_eV": 6.09, "electron_affinity_eV": 3.59, "ionisation_energy_hse06_eV": 6.87, "electron_affinity_hse06_eV": 2.93, "gap_at_face_eV": 2.28, "filled_surface_states_above_valence_top_eV": 0.22, "tensile_surface_stress_averaged_over_directions_N_per_m": 0.0, "outer_atoms_move_out_from_slab_middle_A": {"S": 0.13, "Mn": -0.56}, "moment_within_spheres_of_topmost_atoms_μB": {"Mn": 4.06}, "their_moment_within_spheres_in_the_crystal_μB": {"Mn": 4.14}}, "ground_state": {"method": "r²SCAN", "program": "dft", "energy_above_hull_meV_per_atom": 0, "magnetic_order": "antiferromagnetic"}, "notes_on_the_results": {"notes": ["The remaining notes are on the crystal's structure and ground state.", "In its magnetic order, a distortion strains the crystal by up to 0.3%, which is averaged out in the structure that is given.", "Without a U, the gap in r²SCAN of a compound with moments on an open d shell can be several times too narrow."]}, "run_times": {"this_property": ["The learned potential PET-OMat, first guess at the structure, which DFT may not use (16 atoms): 10 s on 4 vCPUs (AMD EPYC).", "The learned potential PET-OMat, screening and relaxations of candidate slabs, 6 runs: from 39 s (at most 96 atoms, 1 face) to 2.8 min (at most 96 atoms, 9 faces) on 16 vCPUs, summing to 8.6 min.", "r²SCAN single point, 15 runs (spin-polarised): from 12 s (32 atoms, 4 k-points, cell with vacuum) to 9.0 min (96 atoms, 28 k-points, cell with vacuum) on 16 vCPUs (AMD EPYC), summing to 25 min.", "r²SCAN single point, 7 runs (spin-polarised): from 18 s (16 atoms, 36 k-points) to 33 s (32 atoms, 4 k-points, cell with vacuum) on 4 vCPUs (AMD EPYC), summing to 2.8 min.", "r²SCAN relaxation in a fixed cell, 6 runs (spin-polarised, cell with vacuum): from 26 s (32 atoms, 9 k-points, 4 steps) to 44 s (48 atoms, 6 k-points, 4 steps) on 16 vCPUs (AMD EPYC), summing to 3.4 min.", "r²SCAN single point with band energies, 3 runs (48 atoms, spin-polarised, cell with vacuum): from 83 s (12 k-points, bands at 20 k-points) to 2.0 min (8 k-points, bands at 17 k-points) on 16 vCPUs (AMD EPYC), summing to 5.0 min.", "r²SCAN single point with band energies (16 atoms, 24 k-points, bands at 1 k-point, spin-polarised): 15 s on 4 vCPUs (AMD EPYC).", "HSE06 single point with band energies (16 atoms, 24 k-points, bands at 4 k-points, spin-polarised): 42 s on 16 vCPUs (AMD EPYC).", "HSE06 single point, 3 runs (32 atoms, 4 k-points, spin-polarised, cell with vacuum): 49 to 60 s each on 16 vCPUs (AMD EPYC), summing to 2.7 min.", "Together these used 12 vCPU-hours.", "These runs were for 6 cuts of its faces together."]}}